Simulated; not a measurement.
{"formula": "SrEu(OH)2I2", "space_group": "Cm", "property": "magnetic ground state among collinear orders", "method": {"name": "r²SCAN", "program": "dft", "known_error": "On compounds whose moments are Eu's in our tests, it told rightly whether a magnet has a net moment or is an antiferromagnet in 40 of 65, gave a net moment to 25 of the 51 antiferromagnets, and gave moments to all 6 that have no magnetic order. Its competing phases and elements may have used any of our builds. Put on one zero, their energies agreed within 0.13 meV per atom in nine of ten, but about one magnetic run in fifty ended in another state."}, "notes": ["The moments are spins alone, and a site's is that within a sphere whose radius is about 0.4 of its atom's shortest bond.", "The values with spin–orbit coupling rest on a further run, with no atom moved and the spins started along c. All the others leave it out.", "r²SCAN can make the volume of a compound of divalent Eu 5% too small.", "r²SCAN puts europium's filled 4f states too high, so the real gap may be much wider than r²SCAN's.", "With spin–orbit coupling a gap in r²SCAN is usually too narrow, so it needn't be nearer the real one than the gap without."], "caution": "Some of these results are doubtful; see the notes after them.", "structure": {"cell": {"a": 12.074, "b": 4.373, "c": 7.518, "beta": 108.3}, "sites": [["Sr", "2a", 0, 0, 0], ["Eu", "2a", 0.4024, 0, 0.5607], ["O", "2a", 0.541, 0, 0.8794], ["O", "2a", 0.8607, 0, 0.6776], ["H", "2a", 0.6226, 0, 0.8893], ["H", "2a", 0.7786, 0, 0.6648], ["I", "2a", 0.1014, 0, 0.4781], ["I", "2a", 0.3025, 0, 0.0885]], "relaxed_in": "r²SCAN", "starting_structure": "a calculated one from the Open Quantum Materials Database"}, "values": {"magnetic_order": "ferromagnetic", "kind_of_order_is_decided_in_this_method": false, "net_moment_μB_per_formula_unit": 7.0, "magnetisation_T": 0.43, "site_moments_μB": {"Eu": 6.74}, "with_spin_orbit": {"sizes_of_spin_moments_μB": {"Eu": 6.71}, "net_spin_moment_μB_per_formula_unit": 6.98}, "without_it_on_the_same_k_points": {"sizes_of_spin_moments_μB": {"Eu": 6.74}, "net_spin_moment_μB_per_formula_unit": 7.0}, "list_of_orders": [{"order": "parallel spins", "energy_meV_per_magnetic_atom": 0}, {"order": "spins opposed in none of the Eu–Eu pairs at 4.37 Å, none at 6.42 Å and all at 7.52 Å", "energy_meV_per_magnetic_atom": 0.3}, {"order": "spins opposed in none of the Eu–Eu pairs at 4.37 Å, all at 6.42 Å and none at 7.52 Å", "energy_meV_per_magnetic_atom": 1.4}, {"order": "spins opposed in none of the Eu–Eu pairs at 4.37 Å, all at 6.42 Å and all at 7.52 Å", "energy_meV_per_magnetic_atom": 1.6}, {"order": "spins opposed in all of the Eu–Eu pairs at 4.37 Å, half at 6.42 Å and none at 7.52 Å", "energy_meV_per_magnetic_atom": 1.9}]}, "ground_state": {"method": "r²SCAN", "program": "dft", "energy_above_hull_meV_per_atom": 1}, "notes_on_the_results": {"notes": ["By their coarse meshes of k-points, the list's energies can be several meV off.", "The magnetic order is undecided, since the lowest states are too close to rank with confidence. One of them has opposed spins and no net moment, and the values are for another.", "This is the lowest state found from six collinear starts. The list's distances and energies, per Eu, are from rougher runs with fewer k-points, on the structure relaxed from parallel spins. With the full k-points, and relaxed only where that promised a gain, the best other state lies 0.3 meV per Eu higher. The gap depends on the order: in r²SCAN and on the same k-points, another state, with opposed spins and no net moment, has a gap that is 0.08 eV wider. The list leaves out further states, from +2.0 up."]}}